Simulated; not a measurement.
{"step": "cyclo[CH(SiI3)CHCHCHCH]* → cyclo[CH(SiI2)CHCHCHCH]* + I*", "face": "Ti₅Si₃(0001)", "about": "Part of a network of reactions for the thermal atomic layer deposition of Ti5Si3 on itself. The slab was cut from the crystal at rev-vdW-DF2's lattice (a = 7.444, c = 5.105 Å), and is 7.7 Å thick, with its lowest 53% of atoms held and Si and Ti outermost. In rev-vdW-DF2 it had the lowest surface energy of 13 endings of 3 low-index faces that aren't polar, each in its smallest cell, at chemical potentials midway between those of the film's equilibria with its two neighbouring solids. It's a magnet in rev-vdW-DF2, with up to 0.3 μB on an atom, and the learned potentials that proposed its structures take no spin. In rev-vdW-DF2's tests of this slab with Cl, CO and an adatom, a finer k-mesh than the energies' moved an energy of adsorption by up to 0.005 eV (0.2%), and more held layers by 0.08 eV (3.8%), where the percentages are of those energies' mean size. The moments lie in the slab's held underside, and the calculated crystal has none. They vary by a few μB a cell with the method and the k-mesh, at little cost in energy. r²SCAN+rVV10 would make the clean slab a stronger magnet, and 10 meV an atom lower than without spin, but that state isn't used.", "method": "Plane-wave PAW DFT in our DFT code. rev-vdW-DF2 made the structures and vibrations, from starts that learned potentials proposed, and r²SCAN+rVV10, optB88-vdW and RPBE are single points on those structures. optB88-vdW is close kin to rev-vdW-DF2, so their agreement shows little, and RPBE has no dispersion, so it binds large fragments too weakly. A star marks what is adsorbed. Each fragment is alone in its cell on a clean face, where a film that grows is crowded and rough. Energies are electronic, with no zero-point energy unless they say so. The slab is Ti54Si36, with its lowest 48 atoms held, in a cell of 1.44 nm² by 27.5 Å, with a dipole correction. Its k-mesh is 2×2 shifted for structures and 3×3 shifted for energies, which are extrapolated from a Gaussian smearing of 0.2 eV. Each energy had a search for lower electronic states. rev-vdW-DF2's also tested for a magnet, and the other methods have spin only where it found one. Wavenumbers are with the slab held still, so by the reduced mass the stretch of a bond to one of its atoms is too low, by up to about half where that atom is much the lighter. Reactants and products are each at their lowest found, and apart, from runs that aren't among those timed here. For a metal complex that any cycle doses, a whole silane, H2, O2, O3 and N2O, that is only among the forms in which it lands from the gas. Free molecules and solids were relaxed in rev-vdW-DF2 too, in cells and meshes of their own, and each method has one cutoff for them and the slab. Atoms count as bonded within 1.22 times the sum of their covalent radii plus 0.1 Å, and hollows of different stacking aren't told apart.", "search": "The learned potential PET-MAD began 18 scans and 40 guesses with the bonds half made, and refined the lowest, which it also tried at 24 other places. Another learned potential climbed from 32 copies of the lowest tops. DFT tried 3 of the lowest paths, and a lower one may exist. Moves between sites and conformers are taken to be faster than the step. One calculator jumped between all these structures, which is the likely cause of any warning on its trajectory's energy.", "known_errors": ["Against 15 barriers of small molecules on Ru, Rh, Ir and NiAl, derived from measurements (three are those of functionals that match molecular beams, one of them RPBE), the mean absolute error was 0.41 eV (46% of the mean size) in rev-vdW-DF2, 0.50 (55%) in r²SCAN+rVV10, 0.35 (39%) in optB88-vdW and 0.16 (18%) in RPBE. On average rev-vdW-DF2 put the 7 from the gas 0.56 eV (77%) too low, the 5 splittings on the surface 0.29 eV (31%) too low and the 3 recombinations 0.28 eV (22%) too high. In rev-vdW-DF2, 29 differences between them of over 0.2 eV (0.87 on average) were 58% off, and 86% had the right sign. So rev-vdW-DF2 missed our pass mark (0.2 eV and 25%, with differences under 50% off and 85% right in sign). RPBE met it. Trends between faces are barely tested. No measured case had a halogen, a precursor or a large ligand, or was on Mo or a silicide.", "A random 162 steps were searched again on PET-MAD alone, about three times as hard and from another seed. In rev-vdW-DF2 its top was over 0.1 eV lower (about 14% of a typical barrier) in 24, and that much higher in 11. Only 10 of the lower ones were converged saddles that lead to the products, and those were at most 0.5 eV lower.", "As a test of the program alone, VASP made r²SCAN+rVV10 single points on the same structures for 1099 steps of smaller fragments without spin. Its barriers differed from our DFT code's by a mean 0.004 eV (0.6% of their mean size), and by at most 0.03."], "outcome": "On the lowest proposed path DFT found no saddle, and its start relaxed straight to the products. The top is no stationary point: DFT relaxed it with its reacting coordinates held where PET-MAD's path was highest, and with springs on any other bond within the adsorbate that was about to part. Its distances from the slab were held too, as a first relaxation slid away from that point or was otherwise unsound.", "reaction_energy_eV": {"rev-vdW-DF2": -3.06, "r²SCAN+rVV10": -3.08, "optB88-vdW": -3.01, "RPBE": -2.61, "range": "0.47 eV, 16% of their mean size (0.07 eV without RPBE)", "signs": "agree"}, "in_rev-vdW-DF2": {"apart": {"cyclo[CH(SiI3)CHCHCHCH]*": "C to 1 Ti (×2); H to 1 Ti; C to 1 Si and 1 Ti; C to 2 Ti (×2)", "I*": "I to 3 Ti", "cyclo[CH(SiI2)CHCHCHCH]*": "I to 1 Ti (×2); Si to 3 Ti; C to 1 Ti (×5)"}, "along_the_path": {"top": {"eV_against_the_top_on_the_structures_mesh": 0.0, "parting_I1–Si2_Å": 2.7, "bonded": "I to 1 Ti (×2); C to 1 Ti (×3); H to 1 Ti; C to 1 Si and 1 Ti; C to 2 Ti"}, "after": {"eV_against_the_top_on_the_structures_mesh": -4.14, "parting_I1–Si2_Å": 5.75, "bonded": "I to 3 Ti (×2); Si to 1 Si and 2 Ti; I to 1 Ti; C to 1 Ti (×4); H to 1 Si and 2 Ti; C to 2 Ti"}}, "at_the_top": {"bonds_to_the_slab_Å": {"I1–Ti(s)": [2.89], "I3–Ti(s)": [2.81], "C5–Ti(s)": [2.4], "H6–Ti(s)": [2.14], "C7–Si(s)": [2.06], "C7–Ti(s)": [2.43], "C9–Ti(s)": [2.35, 2.39], "C11–Ti(s)": [2.47], "C13–Ti(s)": [2.4]}, "own_bonds_Å": {"I1–Si2": 2.7, "Si2–I3": 2.62, "Si2–I4": 2.51, "Si2–C5": 1.94, "C5–H6": 1.16, "C5–C7": 1.55, "C7–C9": 1.53, "C9–C11": 1.46, "C5–C13": 1.49, "C11–C13": 1.4}, "bader_charge_e": -1.6, "bader_charges_e": {"I1": -0.39, "Si2": 1.33, "I3": -0.37, "I4": -0.4, "C5": -0.68, "C7": -0.57, "C9": -0.48, "C11": -0.12, "C13": -0.15}, "work_function_eV": {"clean": 4.54, "with_it": 4.31}, "d_band_centre_of_the_bonded_atoms_when_clean_eV": 0.95, "moment_of_the_cell_μB": {"clean": 2.07, "with_it": 0.93}, "largest_move_of_a_slab_atom_Å": 0.27, "wavenumbers_cm-1": "6i 22 25 28 42 49 55 82 89 128 147 193 219 266 299 310 352 425 488 620 701 709 757 772 828 855 922 962 1008 1028 1074 1135 1161 1193 1231 1315 1407 2267 2877 2942 3085 3129", "structure_Å": "I1 0.00 0.00 2.84; Si2 2.54 -0.76 3.36; I3 4.25 1.12 2.72; I4 2.84 -1.59 5.71; C5 2.84 -2.23 2.14; H6 2.22 -1.76 1.28; C7 4.30 -2.44 1.64; H8 5.05 -1.91 2.24; C9 4.51 -3.96 1.60; H10 5.49 -4.35 1.93; C11 3.31 -4.56 2.19; H12 3.23 -5.62 2.45; C13 2.33 -3.61 2.42; H14 1.33 -3.81 2.80; Ti(s) -0.38 0.30 -0.01; Ti(s) 4.37 1.22 -0.08; Ti(s) 2.75 -3.44 0.06; Si(s) 4.41 -1.37 -0.12; Ti(s) 5.93 -3.49 -0.21"}}, "notes": ["cyclo[CH(SiI3)CHCHCHCH]* is taken as it lands from the gas, with no full bond from its Si to the slab. A form with one may be much lower, and may be the one in which it lands on another face.", "Another path has a saddle in rev-vdW-DF2, at +0.25 eV from this top.", "Past the top further bonds part, to give cyclo[C(SiI)CHCHCHCH]* + H* + 2 I*, so the path doesn't end at the equation's products, and any backward rate follows only from detailed balance.", "In rev-vdW-DF2, optB88-vdW the top lies below the reactants or the products, so the barrier is at least the rise to the higher of those."], "doubts": ["Some of these results are doubtful; see the notes after them."], "notes_on_the_results": {"doubts": ["cyclo[CH(SiI3)CHCHCHCH]* has no spin in r²SCAN+rVV10, which would make the slab a stronger magnet. Its energy includes rev-vdW-DF2's change with spin less the clean slab's, of -0.01 eV.", "cyclo[CH(SiI3)CHCHCHCH]* had the program's warning on its electronic state: unconfirmed state.", "I* has no spin in r²SCAN+rVV10, which would make the slab a stronger magnet. Its energy includes rev-vdW-DF2's change with spin less the clean slab's, of -0.03 eV.", "I* had the program's warning on its electronic state: unconfirmed state.", "cyclo[CH(SiI2)CHCHCHCH]* moves an atom of the slab by 0.95 Å, so it doesn't simply lie on the face as that was cut.", "cyclo[CH(SiI2)CHCHCHCH]* has no spin in r²SCAN+rVV10, which would make the slab a stronger magnet. Its energy includes rev-vdW-DF2's change with spin less the clean slab's, of -0.01 eV.", "cyclo[CH(SiI2)CHCHCHCH]* had the program's warning on its electronic state: unconfirmed state.", "The top has no spin in r²SCAN+rVV10, which would make the slab a stronger magnet. Its energy includes rev-vdW-DF2's change with spin less the clean slab's, of -0.01 eV.", "The top had the program's warning on its electronic state: unconfirmed state.", "On PET-MAD the molecule broke as it landed in 62 of 112 tries, so it probably also has a faster way to split than this one."]}, "run_times": ["a search for a fragment's poses with the learned potential PET-MAD (104 atoms): 1,383 s on 16 vCPUs (AMD EPYC).", "a search for a step's saddles with the learned potential PET-MAD (104 atoms): 2,349 s on 16 vCPUs (Intel Xeon).", "rev-vdW-DF2 search for a saddle and its ends in our DFT code, with the learned potential PET-MAD choosing the steps, 2 runs (104 atoms): 5,147 to 8,393 s each on 16 vCPUs (AMD EPYC, Intel Xeon).", "rev-vdW-DF2 relaxation of a slab in our DFT code (90 atoms): 360 s on 16 vCPUs (AMD EPYC).", "rev-vdW-DF2 single point on a slab in our DFT code, with a search for lower electronic states, 4 runs (90 to 104 atoms): 103 to 3,225 s each on 16 vCPUs (AMD EPYC, Intel Xeon).", "r²SCAN+rVV10 single point on a slab in our DFT code, with a search for lower electronic states, 2 runs (90 to 104 atoms): 168 to 1,607 s each on 16 vCPUs (AMD EPYC, Intel Xeon).", "optB88-vdW single point on a slab in our DFT code, with a search for lower electronic states (90 atoms): 2,312 s on 16 vCPUs (Intel Xeon).", "RPBE single point on a slab in our DFT code, with a search for lower electronic states (90 atoms): 973 s on 16 vCPUs (AMD EPYC).", "searches for saddles and their ends with a learned potential, and not DFT (104 atoms): 25 s on one shared H100.", "rev-vdW-DF2 relaxation of a held top in our DFT code, with the learned potential PET-MAD choosing the steps (104 atoms): 261 s on 16 vCPUs (AMD EPYC).", "rev-vdW-DF2 single point on a slab in our DFT code, with a search for lower electronic states (104 atoms): 2,162 s on 32 vCPUs (Intel Xeon).", "optB88-vdW single point on a slab in our DFT code, with a search for lower electronic states (104 atoms): 952 s on 32 vCPUs (Intel Xeon).", "RPBE single point on a slab in our DFT code, with a search for lower electronic states (104 atoms): 1,130 s on 32 vCPUs (Intel Xeon).", "rev-vdW-DF2 force constants of an adsorbate by finite differences in our DFT code, 3 runs (104 atoms): 1,712 to 2,332 s each on 16 vCPUs (Intel Xeon)."]}